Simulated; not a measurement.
{"formula": "K2Co(OH)6", "space_group": "R-3", "property": "altermagnetism and spin splitting", "method": {"name": "r²SCAN+U (U = 2.3 eV on Co)", "program": "dft", "known_error": "Its classing of a given order agreed with a second analysis for all 137 antiferromagnets in our tests, so it is as sure as the calculated order and structure."}, "notes": ["These values belong to the calculated collinear order, which may well not be the real one, and another order would have others.", "In the calculated order, spins are opposed in all of the Co–Co pairs at 5.48 Å and in none at 6.35 Å. The real crystal's pattern can be another.", "The remaining notes are on the crystal's structure and ground state.", "In our tests on oxides, the gap in r²SCAN with a U missed measured ones by 0.5 eV on average, and was about as often too wide as too narrow.", "r²SCAN+U can choose the wrong magnetic order, or give one to a crystal that really has none."], "caution": "The crystal's structure or ground state is in some doubt; see the notes after the results.", "values": {"is_altermagnet": false, "largest_spin_moment_within_a_sphere_μB": 1.01}, "structure": {"cell": {"a": 6.35, "c": 12.235}, "sites": [["K", "6c", 0, 0, 0.2879], ["Co", "3a", 0, 0, 0], ["O", "18f", 0.0601, 0.4727, 0.7548], ["H", "18f", 0.0269, 0.586, 0.7944]], "relaxed_in": "r²SCAN+U (U = 2.3 eV on Co)", "starting_structure": "a calculated one from the Open Quantum Materials Database"}, "ground_state": {"method": "r²SCAN+U", "program": "dft", "energy_above_hull_meV_per_atom": 21, "magnetic_order": "antiferromagnetic", "kind_of_order_is_decided_in_this_method": false}, "notes_on_the_results": {"notes": ["It isn't an altermagnet, since a translation takes one spin's atoms to the other's, which makes the two spins' bands the same at every k-point. None of the orders that were searched is one.", "The remaining notes are on the crystal's structure and ground state.", "The magnetic order is undecided, since the lowest states are too close to rank with confidence.", "The gap depends on the order: in r²SCAN+U and on the same k-points, another state, with a net moment of 1.0 μB per formula unit, has a gap that is 0.12 eV narrower."]}}